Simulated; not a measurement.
{"formula": "HfZnIn", "space_group": "P-6m2", "property": "optical response and colour of a metal", "method": {"name": "r²SCAN", "program": "dft", "known_error": "In our tests on 21 metals, its reflectance near 633 nm missed the measured one by 4 percentage points in the median, but by 19 to 28 in copper, TiN and AuAl₂, and in an earlier test by 38 in VN."}, "notes": ["The spectrum is that of independent particles, without local fields or spin–orbit coupling. The free electrons' damping isn't calculated, but taken as 0.1 eV. The transitions between bands are smeared by 0.1 eV, and their lifetimes, which would smooth peaks and dips, are left out.", "A reflectance is a flat surface's at normal incidence, and the colour is that of its mirror reflection in daylight. They and ε are means over polarisations. The film is free-standing and has that mean ε, and the sunlight is AM1.5G. The sphere is far smaller than the wavelength, and a value for a range is a mean over photon energy. The dip is the lowest clear local minimum from 390 to 750 nm, and its place is only rough.", "The lowest plasmon is taken as the first energy at which ε₁ rises through zero with an ε₂ under 2, or under 5 if that zero is sharp. The strongest peak of energy loss can lie far higher. Over 8 eV ε₁ often grazes zero, so the plasmon can be many eV wide, and another zero could have counted. Its energy hasn't been tested against measurement."], "structure": {"cell": {"a": 4.543, "c": 3.193}, "sites": [["Hf", "1a", 0, 0, 0], ["Zn", "1d", "1/3", "2/3", 0.5], ["In", "1f", "2/3", "1/3", 0.5]], "relaxed_in": "r²SCAN", "starting_structure": "a calculated one from the Alexandria database"}, "values": {"unscreened_plasma_energy_of_free_electrons_eV": 3.87, "least_unscreened_plasma_energy_over_polarisations_eV": 2.74, "polarisation_of_plasmon_and_onset": "along c", "lowest_plasmon_eV": 13.45, "interband_onset_eV": null, "reflectance_percent": {"450 nm": 46, "550 nm": 47, "633 nm": 48, "650 nm": 48}, "permittivity_at_633_nm": {"ε1": 5.6, "ε2": 18}, "dip_in_reflectance": {"wavelength_nm": 480, "reflectance_percent": 45}, "interband_ε2": {"0.5 eV": 20, "0.75 eV": 24, "1 eV": 29, "1.25 eV": 28, "1.5 eV": 25, "2 eV": 18, "3 eV": 18, "5 eV": 12}, "colour_CIELAB": {"L*": 74, "a*": 1, "b*": 2, "C*": 2}, "sunlight_absorbed_by_an_opaque_piece_percent": 47, "daylight_through_a_10_nm_film_percent": 25, "width_of_hyperbolic_range_eV": 0.0, "absorption_of_a_small_sphere_in_water_um2_per_um3": {"400 to 700 nm": 12, "700 to 1350 nm": 5.1}, "mean_interband_ε2_from_800_to_2500_nm": 26}, "ground_state": {"method": "r²SCAN", "program": "dft", "energy_above_hull_meV_per_atom": 70, "magnetic_order": "none"}, "notes_on_the_results": {"notes": ["The free electrons' plasma energy is 3.87 eV (2.7 across c and 5.5 along c). The plasmon is given for light polarised along c, where the crystal conducts best. That polarisation's ε₁ first rises through zero at 1.75 eV, but with an ε₂ of 14 that is too damped to count as a plasmon. The lowest zero that is sharp, or has little loss, is the plasmon at 13.45 eV.", "Up to 8 eV, the mean ε₂ of the transitions between bands has local peaks of 30 at 1.1 eV and 19 at 3.6 eV. For light polarised along c, the ε₂ of the transitions between bands is already over 1 at 0.3 eV, the lowest energy that is looked at, so no onset is given. A clear window, in which it stays under 1 just above the plasmon, is looked for only where the plasmon lies under 5 eV.", "At 633 nm, depending on the polarisation, it reflects 50% across c and 44% along c, a contrast of 6 points.", "The absorption of a small sphere of it in water has no strong, clear peak between 0.5 and 5 eV, but rises to 43 μm² per μm³ by 5 eV. The sphere's plasmon needs ε₁ near −3.5 and a small ε₂.", "From 0.42 eV to 1.75 eV, ε₁ is negative for one polarisation and positive for another, and that is the widest of several such stretches. But to count as hyperbolic it has to be larger in size than ε₂ in both, and no such range is 0.05 eV wide. Within that stretch it comes nearest at 0.76 eV, where ε is 21 + 30i across c and −19 + 22i along c."]}, "run_times": {"this_property": ["r²SCAN single point with independent-particle optics (3 atoms, 1,400 k-points, 50 bands, k·p interpolation between the k-points): 35 s on 4 vCPUs (Intel Xeon)."]}}